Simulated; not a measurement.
{"material": "amorphous C₅₇H₄₃ at 2.481 g/cm³", "nominal_atomic_percent": {"C": 57.0, "H": 43.0}, "how_its_cells_were_made": "Learned potentials (NEPs) cooled 6 melts of about 144 atoms (starting temperature 4000 K) at 8.8 K/ps, at the stated density. Of several coolings of each, the amorphous one of lowest energy was annealed by the learned potential PET-MAD. The amorphous ones were 6 from NEP89. VASP, in r²SCAN+rVV10 without spin, then relaxed each glass's atoms at 0 K. Springs hindered gas molecules from forming while it was hot. The density is an input. So fast a quench leaves far more dangling bonds than a real film has, and the composition may really crystallise or unmix.", "cell": "Number 1 of 6. One cell's values scatter about the glass's.", "atoms_in_the_cell": {"C": 82, "H": 62}, "structure": {"method": "A learned potential's quench, last relaxed in r²SCAN+rVV10 by our DFT code.", "cubic_cell_side_angstrom": 8.883, "positions_angstrom": {"C": [[2.11, 0.21, 6.76], [5.39, 7.43, 6.44], [6.77, 5.72, 3.89], [5.34, 2.01, 4.25], [1.15, 3.06, 8.84], [4.85, 3.64, 5.79], [7.34, 7.13, 1.72], [2.33, 2.53, 6.32], [0.9, 2.93, 3.77], [3.55, 2.37, 0.11], [0.15, 6.08, 7.52], [6.38, 1.72, 0.26], [1.33, 3.65, 1.36], [2.21, 6.28, 6.16], [2.42, 4.93, 5.84], [2.09, 1.88, 8.63], [5.61, 3.24, 2.08], [4.21, 6.44, 8.39], [6.26, 8.14, 2.16], [2.9, 4.6, 4.49], [3.67, 0.6, 3.39], [7.39, 4.89, 2.79], [5.55, 5.52, 1.4], [2.12, 1.53, 7.2], [2.44, 3.18, 4.04], [5.06, 0.7, 3.77], [2.19, 3.85, 6.68], [7.89, 6.63, 7.87], [6.82, 0.83, 6.91], [1.6, 0.64, 0.46], [0.85, 7.94, 4.4], [5.35, 5.62, 4.44], [0.61, 8.74, 8.52], [2.92, 2.18, 5.04], [1.32, 6.8, 7.1], [4.54, 4.36, 4.45], [2.66, 0.78, 4.51], [0.16, 4.66, 7.3], [8.06, 2.78, 1.87], [6.82, 2.22, 4.4], [2.93, 8.71, 5.6], [7.61, 8.83, 5.95], [6.04, 8.49, 3.69], [2.12, 5.57, 3.56], [6.19, 0.45, 8.28], [3.28, 1.62, 2.35], [8.37, 7.58, 3.98], [2.66, 8.49, 0.79], [4.39, 7.62, 7.51], [8.01, 3.82, 7.9], [2.86, 7.25, 5.2], [7.82, 1.95, 0.65], [7.04, 3.53, 2.37], [4.42, 2.27, 5.43], [5.17, 6.67, 0.58], [0.52, 2.96, 2.34], [4.11, 0.03, 0.71], [3.31, 3.01, 2.85], [1.27, 0.47, 3.98], [6.25, 3.61, 6.27], [1.36, 8.16, 7.42], [4.92, 7.84, 1.49], [7.04, 5.66, 1.57], [4.13, 1.47, 1.16], [7.4, 8.73, 4.41], [7.92, 6.29, 4.69], [2.77, 3.99, 1.76], [8.57, 2.83, 8.62], [4.72, 0.02, 8.21], [7.31, 3.13, 5.43], [4.74, 3.26, 3.34], [2.02, 7.04, 3.98], [7.83, 1.22, 3.95], [6.65, 4.02, 7.46], [8.55, 7.44, 2.49], [0.36, 1.59, 4.37], [3.69, 3.81, 0.61], [5.11, 4.14, 1.02], [2.69, 5.44, 2.19], [1.46, 4.16, 7.87], [5.51, 1.87, 1.47], [5.3, 6.08, 5.87]], "H": [[8.27, 0.99, 0.83], [3.19, 6.27, 8.69], [0.04, 8.39, 2.14], [7.51, 1.63, 7.17], [0.81, 7.91, 5.46], [8.11, 2.73, 6.03], [0.23, 7.98, 0.29], [7.73, 4.02, 4.96], [6.33, 7.51, 6.93], [8.46, 4.91, 2.92], [3.5, 8.52, 2.99], [4.76, 6.29, 3.82], [6.05, 1.33, 6.37], [7.56, 7.45, 0.71], [1.9, 5.01, 8.38], [1.05, 0.95, 1.34], [7.84, 1.23, 2.86], [8.61, 0.34, 6.02], [2.09, 5.98, 1.46], [7.65, 6.47, 5.71], [5.52, 7.65, 4.11], [6.03, 6.94, 0.0], [6.72, 0.14, 1.76], [6.1, 5.55, 6.33], [8.76, 5.61, 4.75], [5.99, 4.67, 7.99], [3.42, 7.76, 7.13], [0.16, 4.52, 6.22], [7.05, 6.01, 8.0], [3.64, 5.92, 2.19], [6.1, 2.49, 8.45], [2.46, 7.53, 3.13], [0.83, 4.63, 1.22], [5.36, 8.27, 5.76], [4.4, 5.68, 6.25], [4.5, 5.54, 7.86], [6.76, 8.56, 8.76], [4.22, 0.77, 7.62], [4.29, 7.45, 2.27], [7.59, 5.26, 0.72], [6.96, 2.92, 3.55], [2.26, 1.45, 2.11], [3.85, 6.96, 4.98], [7.76, 7.68, 7.93], [5.17, 5.68, 2.39], [4.54, 1.58, 6.24], [1.29, 0.46, 2.9], [2.44, 8.14, 1.79], [8.7, 0.47, 8.12], [6.56, 6.58, 3.33], [0.4, 3.71, 4.35], [5.83, 1.23, 2.27], [7.75, 7.85, 6.32], [4.26, 4.0, 6.62], [2.48, 7.63, 0.19], [0.42, 1.72, 5.44], [3.44, 4.45, 8.68], [3.94, 0.04, 5.86], [4.14, 2.35, 8.08], [5.7, 3.84, 0.2], [1.12, 5.14, 3.55], [0.45, 6.71, 2.26]]}}, "density": {"method": "It's an input.", "g_per_cm3": 2.48}, "pressure": {"method": "The static pressure at that density, in r²SCAN+rVV10 by our DFT code.", "known_error": "It was within 1.5 GPa of VASP's in 19 films. It depends on the quench, and isn't a prediction of a deposited film's stress.", "caution": "Some of these results are doubtful; see the notes after them.", "gpa": 31.1, "notes_on_the_results": {"caution": ["At this density the quenched network is strongly compressed, so the values below aren't those of a film that is free of stress."]}}, "thermal_conductivity": {"method": "Calculated by the harmonic theory of Allen and Feldman, in r²SCAN+rVV10 without spin, by our plane-wave PAW DFT code. That relaxed the cell's atoms again at its volume, to 0.003 eV/Å, and found its force constants by perturbation theory, at 500 eV and the k-point (¼, ¼, ¼). They were interpolated to 4×4×4 wavevectors. The long-ranged forces of the Born charges are left out in this cell, where the filled and empty levels at that k-point, which may be a defect's, lie within 0.5 eV, and the levels there are smeared by 0.05 eV. A mode's diffusivity sums its couplings to the others by the heat flux, and we gave that sum's delta function a Gaussian's standard deviation of 2.8 meV, which is four spacings of the lower half of the modes. The modes have Bose–Einstein statistics, and the structure is frozen at every temperature. Anharmonicity, the long free paths of sound waves, any electrons' heat and a film's interfaces are left out.", "known_error": "It failed its check, and can read far too low. For 17 films of silicon nitride, silicon and carbon at room temperature, it gave a median 0.7 of the measured value, and 0.4 to 1.0 for eight in ten. It told them apart no better than one constant does. Hydrogenated silicon came out at a third of the measured value, and a bulk diamond-like carbon at under a tenth. Three carbon films read 0.8 to 1.5 at room temperature, and 0.4 to 0.9 at 100 K.", "cautions": ["Some of these results are doubtful; see the notes after them."], "at_300_k_w_per_m_k": 1.62, "along_x_y_and_z_at_300_k_w_per_m_k": [1.54, 1.85, 1.46], "by_temperature_w_per_m_k": {"100 K": 0.413, "150 K": 0.751, "200 K": 1.08, "250 K": 1.37, "300 K": 1.62, "400 K": 2.02, "500 K": 2.31, "600 K": 2.51}, "notes_on_the_results": {"cautions": ["In this cell, halving or doubling the Gaussian changes the value at 300 K by 13%.", "In this cell, halving or doubling the Gaussian changes the value at 100 K by 39%."]}}, "run_times": ["r²SCAN+rVV10 relaxation, perturbation theory and Allen–Feldman sums in our DFT code (144 atoms): 483 s on 16 vCPUs (AMD EPYC)."]}